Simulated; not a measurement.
{"series": "Guests making the same hops into vacancies of amorphous Ta₅₀Si₂₀N₃₀, in which only the guest changes", "guest": "Li", "host": "amorphous Ta₅₀Si₂₀N₃₀", "what": "One Li atom on a site of Ta, hopping into a vacancy of that site's element beside it. A real glass needn't diffuse by vacancies, which can close up, above all when it's warm.", "method": "Plane-wave PAW DFT in our DFT code, in neutral cells at the host's own lattice, with a Gaussian smearing of 0.1 eV and no vibrational terms. r²SCAN relaxed the atoms to about 0.025 eV/Å, and ran climbing-image elastic bands to 0.06, at the one k-point (¼, ¼, ¼) and without the program's default test that a top has only one unstable direction. Its energies are single points with a search for lower electronic states, on a shifted 2×2×2 mesh, with a smooth cutoff centred on 510 eV, and are extrapolated to no smearing. PBEsol and RPBE have the same structures, scaled to the host's volume in that functional, with no relaxation or search of their own, so a very low barrier can come out negative. They start from r²SCAN's state, or for a foreign guest from V to Ni afresh, with a moment on it.", "search": "The learned potential PET-MAD-S 1.6 tried 24 random vacancies, each with up to three of its nearest like atoms. 23 stayed open at both ends of a hop with a barrier, and each took its easiest such hop. r²SCAN ran 12 of them for the host's own atom, and these are among those that it confirmed. So they aren't a fair sample of all its sites, and probably favour that atom over a guest. A guest starts from that atom's band. The potential also relaxed three bowed paths for it, and r²SCAN ran the lowest that went another way, if that was about as low. Other neighbours' hops, and the vacancy's way back round the guest, weren't tried.", "definitions": "The substitution energy is that of exchanging a host atom for the guest, with both elements as reservoirs. It and the binding count from any lower state to which the host relaxed once its atom was put back (host_settled_by_eV). A vacancy's formation energy is against its own element too. The binding is positive where the guest makes the vacancy cheaper to form. The barrier is the path's top over its start. The activation over the host's own atom is the guest's barrier, less that atom's on the same hop and less the binding. An element's reference is its crystal, relaxed in each functional: body-centred cubic Li; body-centred cubic Ta. A rate is (kT/h) exp(−barrier/kT), with that prefactor assumed, for a guest that is already at the start. It ignores the hop back, and so is no rate of diffusion. Neighbours lie within 0.45 Å of the sum of the two covalent radii. Charges and volumes are Bader's, and are null where the program warned of unstable basins at or beside the guest, and for Be, whose charges proved erratic. Moments are Hirshfeld's, and in a host that is otherwise no magnet a small one on the cell alone may be an artefact. atoms_near lists those within 3.6 Å of the guest, by their x, y and z from it in Å. band is at the one k-point, and gives each image's distance of the guest from its start in Å, and its energy in eV. Of the other bands, an unfinished one was usually stopped as too high, so its top is no saddle, and one to no well ends under 0.05 eV below its top. band's_warnings are the program's own codes. estimated_change_at_a_relaxed_volume_eV comes from the pressures and the bulk modulus, and isn't included in any value.", "lab_check": "This sort of host hasn't been checked. In metallic glasses, changes between guests in the main method's mean activation over the host's own atom missed those in measured activation energies of diffusion by 105% of their size.", "known_errors": "Sites differ, and one guest's barriers in one host scatter by a median 60% of their mean. A missed path leaves a barrier too high. Twice as many bowed paths from another seed moved 48 barriers by a mean of 0.000 eV (0.0% of their mean size). Going from the one k-point to the mesh moved 1309 barriers of voids and vacancies by a mean of 0.05 eV (5% of their mean size), and a 3×3×3 mesh then moved 16 voids' barriers by a mean of 0.02 eV (1% of their mean size). VASP's r²SCAN, on the same structures, differed from 23 barriers by a mean of 0.005 eV (0.5% of their mean size). The test of a top's order left 13 voids' barriers unchanged, 12 of them in metallic glasses. Three more, in trial cells of nitrides, gave no comparison, as the repeat found a lower start. No larger cell was tried.", "the_host": {"cells": "3 periodic cells with no surface, chosen from four or five for a low energy and no strong Bragg peak, though so small a cell can be partly ordered or demixed. Learned potentials quenched them from the melt (NEP89, under 1 GPa, at about 9, 30 and 100 K/ps), with springs to keep hot anions from pairing. The learned PET-MAD-S 1.6 annealed each briefly and kept whichever of 750 or more local disturbances, swaps of unlike atoms among them, lowered it, and r²SCAN relaxed it to about zero stress. Such a glass can still settle further, and a deposited film can be more porous, less pure or crystalline.", "atoms_in_a_cell": {"N": 33, "Si": 22, "Ta": 55}, "in_r²SCAN_without_spin": {"density_g_cm3": 12.28, "one_cell's_rough_bulk_modulus_GPa": 220, "states_at_the_Fermi_level_per_eV_and_atom": 0.37, "mean_Bader_charges_e": {"N": -1.72, "Si": -0.85, "Ta": 1.37}}}, "over_the_hops": {"on_Ta_sites": {"substitution_energy_eV": {"count": 4, "mean": {"r²SCAN": 0.56, "PBEsol": 0.72, "RPBE": 0.44}, "r²SCAN's_range": [0.39, 0.73], "r²SCAN's_standard_error": 0.08, "methods'_agreement_beyond_0.05_eV": {"on_each_member's_sign": {"agree": 4, "disagree": 0}, "on_each_pair's_order": {"agree": 4, "disagree": 1, "too_close_to_tell": 1}}}, "binding_to_the_vacancy_eV": {"count": 3, "mean": {"r²SCAN": 0.22, "PBEsol": 0.16, "RPBE": 0.21}, "r²SCAN's_range": [-0.11, 0.6], "r²SCAN's_standard_error": 0.21, "methods'_agreement_beyond_0.05_eV": {"on_each_member's_sign": {"agree": 3, "disagree": 0}, "on_each_pair's_order": {"agree": 3, "disagree": 0}}}, "barrier_eV": {"count": 2, "mean": {"r²SCAN": 0.28, "PBEsol": 0.31, "RPBE": 0.26}, "r²SCAN's_range": [0.22, 0.33], "r²SCAN's_standard_error": 0.05, "methods'_agreement_beyond_0.05_eV": {"on_each_member's_sign": {"agree": 2, "disagree": 0}, "on_each_pair's_order": {"agree": 1, "disagree": 0}}}, "activation_over_the_host's_own_atom_eV": {"count": 2, "mean": {"r²SCAN": -1.53, "PBEsol": -1.5, "RPBE": -1.39}, "r²SCAN's_range": [-1.99, -1.06], "r²SCAN's_standard_error": 0.46, "methods'_agreement_beyond_0.05_eV": {"on_each_member's_sign": {"agree": 2, "disagree": 0}, "on_each_pair's_order": {"agree": 1, "disagree": 0}}}}}, "hops": [{"hop": 1, "cell": 1, "between_sites_of": "Ta", "no_barrier": "The guest hardly rests at its start, as its path rises by under 0.05 eV, on the band or in the single points.", "no_binding": "The pair falls from its start with hardly any barrier, so that is no resting place.", "substitution_energy_eV": {"r²SCAN": 0.73, "PBEsol": 0.82, "RPBE": 0.63}, "barrier_of_the_host's_own_atom_eV": {"r²SCAN": 1.83, "PBEsol": 1.65, "RPBE": 1.61}, "vacancy's_formation_energy_with_no_guest_eV": {"r²SCAN": 1.97, "PBEsol": 2.22, "RPBE": 1.62}, "in_r²SCAN": {"with_no_vacancy": {"distance_from_the_site_Å": 0.1, "neighbours": {"N": {"count": 2, "shortest_Å": 2.05, "mean_Å": 2.06}, "Si": {"count": 2, "shortest_Å": 2.53, "mean_Å": 2.67}, "Ta": {"count": 6, "shortest_Å": 2.82, "mean_Å": 3.0}}, "charge_e": 0.86, "volume_Å³": 3.0, "moment_μB": 0.0}, "at_the_start": {"neighbours": {"N": {"count": 2, "shortest_Å": 2.02, "mean_Å": 2.13}, "Si": {"count": 2, "shortest_Å": 2.71, "mean_Å": 2.71}, "Ta": {"count": 6, "shortest_Å": 2.94, "mean_Å": 3.15}}, "charge_e": 0.87, "volume_Å³": 3.4, "moment_μB": 0.0, "atoms_near": "N -1.66 0.77 -0.85; N 1.30 1.58 0.91; Si -1.72 -2.00 0.63; Si -0.52 -0.93 2.50; Si 2.57 -1.29 0.23; Ta 2.62 1.16 -0.66; Ta -2.28 1.83 0.80; Ta -0.01 1.69 2.63; Ta -0.91 2.31 -1.94; Ta 0.68 -3.15 -0.21; Ta -3.30 -0.49 -0.70; N -1.16 3.33 -0.14; Ta 2.21 -1.39 -2.47"}}}, {"hop": 2, "cell": 1, "between_sites_of": "Ta", "barrier_eV": {"r²SCAN": 0.33, "PBEsol": 0.39, "RPBE": 0.32}, "end_over_start_eV": {"r²SCAN": 0.19, "PBEsol": 0.21, "RPBE": 0.16}, "substitution_energy_eV": {"r²SCAN": 0.39, "PBEsol": 0.56, "RPBE": 0.29}, "binding_to_the_vacancy_eV": {"r²SCAN": 0.15, "PBEsol": 0.17, "RPBE": 0.16}, "activation_over_the_host's_own_atom_eV": {"r²SCAN": -1.99, "PBEsol": -1.96, "RPBE": -1.8}, "barrier_of_the_host's_own_atom_eV": {"r²SCAN": 2.17, "PBEsol": 2.18, "RPBE": 1.96}, "vacancy's_formation_energy_with_no_guest_eV": {"r²SCAN": 1.05, "PBEsol": 1.35, "RPBE": 0.87}, "log10_of_the_hop's_rate_per_s": {"100 °C": {"r²SCAN": 8.4, "PBEsol": 7.7, "RPBE": 8.6, "spread": 0.9}, "400 °C": {"r²SCAN": 10.7, "PBEsol": 10.3, "RPBE": 10.8, "spread": 0.5}}, "in_r²SCAN": {"with_no_vacancy": {"distance_from_the_site_Å": 0.2, "neighbours": {"N": {"count": 2, "shortest_Å": 2.12, "mean_Å": 2.27}, "Si": {"count": 2, "shortest_Å": 2.76, "mean_Å": 2.76}, "Ta": {"count": 8, "shortest_Å": 2.93, "mean_Å": 3.23}}, "charge_e": 0.88, "volume_Å³": 3.5, "moment_μB": 0.0}, "at_the_start": {"neighbours": {"N": {"count": 2, "shortest_Å": 2.29, "mean_Å": 2.34}, "Si": {"count": 3, "shortest_Å": 2.72, "mean_Å": 2.77}, "Ta": {"count": 6, "shortest_Å": 3.13, "mean_Å": 3.28}}, "charge_e": 0.88, "volume_Å³": 3.7, "moment_μB": 0.0, "atoms_near": "N 0.89 -1.27 1.68; N -0.72 1.87 -1.30; Si -1.00 1.42 2.10; Si -2.44 -0.77 1.13; Si -1.44 -2.27 -0.76; N 1.72 -2.18 -1.13; Ta 1.71 0.54 2.57; Si 2.98 1.04 0.27; Ta -0.21 0.84 -3.06; Ta 2.78 -1.47 0.77; Ta 1.14 2.87 -1.29; Ta 0.32 -2.08 -2.64; Ta -0.64 -1.08 3.17; N 1.88 1.32 -2.54; Ta 2.65 -0.57 -2.12; Ta -1.57 3.11 0.19"}, "at_the_top": {"neighbours": {"N": {"count": 1, "shortest_Å": 1.92, "mean_Å": 1.92}, "Si": {"count": 3, "shortest_Å": 2.49, "mean_Å": 2.65}, "Ta": {"count": 2, "shortest_Å": 2.9, "mean_Å": 2.93}}, "charge_e": 0.87, "volume_Å³": 3.6, "moment_μB": 0.0, "atoms_near": "N 0.65 1.63 -0.79; Si -1.19 -0.99 1.95; Si -0.03 -2.61 -0.21; Si 0.37 1.07 2.60; Ta 1.22 0.57 -2.57; Ta -0.19 2.85 0.75; N 0.06 -1.14 -2.76; Si -2.54 1.65 0.24; N -0.84 1.45 -3.07; Ta -2.53 -2.45 0.27; Ta 1.71 -2.36 -2.09"}, "moving_most_across_the_top": "the guest", "at_the_end": {"neighbours": {"N": {"count": 1, "shortest_Å": 2.09, "mean_Å": 2.09}, "Si": {"count": 4, "shortest_Å": 2.6, "mean_Å": 2.72}, "Ta": {"count": 6, "shortest_Å": 2.85, "mean_Å": 3.21}}, "charge_e": 0.88, "volume_Å³": 3.4, "moment_μB": 0.0}, "jump_Å": 2.51, "neighbours_left_behind": 7, "other_atoms_that_moved_over_1_Å": [], "band": [[0.0, 0.0], [0.4, 0.05], [0.7, 0.15], [1.1, 0.27], [1.5, 0.34], [1.8, 0.32], [2.1, 0.27], [2.5, 0.2]], "moved_with_spin": false, "rise_in_the_cell's_pressure_from_start_to_top_GPa": 0.34, "estimated_change_at_a_relaxed_volume_eV": {"barrier": 0.0}}}, {"hop": 3, "cell": 2, "between_sites_of": "Ta", "doubts": ["Some of these results are doubtful; see the notes after them."], "barrier_eV": {"r²SCAN": 0.22, "PBEsol": 0.23, "RPBE": 0.21}, "end_over_start_eV": {"r²SCAN": 0.18, "PBEsol": 0.15, "RPBE": 0.15}, "substitution_energy_eV": {"r²SCAN": 0.45, "PBEsol": 0.63, "RPBE": 0.31}, "binding_to_the_vacancy_eV": {"r²SCAN": -0.11, "PBEsol": -0.19, "RPBE": -0.1}, "activation_over_the_host's_own_atom_eV": {"r²SCAN": -1.06, "PBEsol": -1.04, "RPBE": -0.98}, "barrier_of_the_host's_own_atom_eV": {"r²SCAN": 1.39, "PBEsol": 1.46, "RPBE": 1.3}, "vacancy's_formation_energy_with_no_guest_eV": {"r²SCAN": 1.2, "PBEsol": 1.54, "RPBE": 0.99}, "log10_of_the_hop's_rate_per_s": {"100 °C": {"r²SCAN": 9.9, "PBEsol": 9.7, "RPBE": 10.1, "spread": 0.4}, "400 °C": {"r²SCAN": 11.5, "PBEsol": 11.4, "RPBE": 11.6, "spread": 0.2}}, "in_r²SCAN": {"with_no_vacancy": {"distance_from_the_site_Å": 0.2, "neighbours": {"N": {"count": 3, "shortest_Å": 2.13, "mean_Å": 2.28}, "Si": {"count": 2, "shortest_Å": 2.44, "mean_Å": 2.49}, "Ta": {"count": 7, "shortest_Å": 2.74, "mean_Å": 3.07}}, "charge_e": 0.86, "volume_Å³": 3.0, "moment_μB": 0.0}, "at_the_start": {"neighbours": {"N": {"count": 1, "shortest_Å": 1.98, "mean_Å": 1.98}, "Si": {"count": 3, "shortest_Å": 2.54, "mean_Å": 2.62}, "Ta": {"count": 5, "shortest_Å": 3.05, "mean_Å": 3.25}}, "charge_e": 0.88, "volume_Å³": 3.3, "moment_μB": 0.0, "atoms_near": "N 0.54 -1.82 -0.57; N -1.25 1.75 1.20; N 2.37 0.41 -0.61; Si 0.55 -0.26 2.47; Si -0.41 1.54 -2.07; Si -1.97 -0.25 -1.82; Ta 2.48 1.22 1.29; Ta 2.32 -1.42 -1.52; Ta -3.04 0.92 0.83; Ta -0.76 -2.67 -1.93; N 1.63 2.94 0.44; Ta 2.01 2.24 -1.59"}, "at_the_top": {"neighbours": {"N": {"count": 1, "shortest_Å": 1.91, "mean_Å": 1.91}, "Si": {"count": 2, "shortest_Å": 2.51, "mean_Å": 2.58}, "Ta": {"count": 3, "shortest_Å": 3.0, "mean_Å": 3.08}}, "charge_e": 0.88, "volume_Å³": 3.6, "moment_μB": 0.0, "atoms_near": "N 1.31 -0.95 -1.02; Si 1.34 0.65 2.03; Si -1.19 0.63 -2.28; N -0.51 2.66 0.81; N -1.54 -2.30 -1.07; Si 0.61 -1.79 2.31; Ta -2.30 1.87 0.42; Ta 0.02 -1.80 -2.41; N -3.15 -0.20 0.40; Ta 2.11 -2.47 0.03; Si 0.37 2.41 -2.45"}, "moving_most_across_the_top": "the guest", "at_the_end": {"neighbours": {"N": {"count": 2, "shortest_Å": 2.03, "mean_Å": 2.17}, "Si": {"count": 3, "shortest_Å": 2.77, "mean_Å": 2.78}, "Ta": {"count": 4, "shortest_Å": 2.86, "mean_Å": 3.06}}, "charge_e": 0.88, "volume_Å³": 3.5, "moment_μB": 0.0}, "jump_Å": 1.97, "neighbours_left_behind": 4, "other_atoms_that_moved_over_1_Å": [], "band": [[0.0, 0.0], [0.3, 0.04], [0.7, 0.13], [1.0, 0.2], [1.3, 0.23], [0.2], [2.0, 0.17]], "moved_with_spin": false, "rise_in_the_cell's_pressure_from_start_to_top_GPa": 0.11, "estimated_change_at_a_relaxed_volume_eV": {"barrier": 0.0}}, "notes_on_the_results": {"doubts": ["The end lies under 0.05 eV below the top, on the band or in the single points, so the guest may fall straight back."]}}, {"hop": 4, "cell": 3, "between_sites_of": "Ta", "no_barrier": "From both sites the guest relaxed to within 1 Å of one place, so it makes no hop between them.", "substitution_energy_eV": {"r²SCAN": 0.66, "PBEsol": 0.88, "RPBE": 0.53}, "binding_to_the_vacancy_eV": {"r²SCAN": 0.6, "PBEsol": 0.5, "RPBE": 0.58}, "barrier_of_the_host's_own_atom_eV": {"r²SCAN": 1.68, "PBEsol": 1.61, "RPBE": 1.57}, "in_r²SCAN": {"with_no_vacancy": {"distance_from_the_site_Å": 0.4, "neighbours": {"N": {"count": 2, "shortest_Å": 1.98, "mean_Å": 2.09}, "Si": {"count": 1, "shortest_Å": 2.54, "mean_Å": 2.54}, "Ta": {"count": 6, "shortest_Å": 2.8, "mean_Å": 3.01}}, "charge_e": 0.86, "volume_Å³": 3.2, "moment_μB": 0.0}, "at_the_start": {"neighbours": {"N": {"count": 1, "shortest_Å": 1.99, "mean_Å": 1.99}, "Si": {"count": 2, "shortest_Å": 2.67, "mean_Å": 2.71}, "Ta": {"count": 5, "shortest_Å": 3.0, "mean_Å": 3.16}}, "charge_e": 0.87, "volume_Å³": 3.6, "moment_μB": 0.0, "atoms_near": "N 0.68 0.38 -1.84; Si 1.31 -0.26 2.31; N 1.52 2.16 0.43; Si -2.47 -1.22 -0.04; Si -0.78 -2.63 0.76; Si -1.81 -0.49 -2.24; Ta -0.45 1.95 -2.24; Ta 2.57 -0.14 -1.58; Ta 1.76 -2.40 0.67; N -0.93 3.10 -0.61; Ta 0.62 2.27 2.38; N -1.63 2.04 2.13; Ta -1.66 0.22 2.93; Ta -0.89 -2.98 -1.71"}}}], "run_times": ["r²SCAN relaxations and elastic bands in our DFT code, for a hop into a vacancy, 4 runs (109 atoms): 32 to 40 s each on one H200.", "searches for lower electronic states, and single points in r²SCAN, PBEsol and RPBE, in our DFT code, 7 runs (109 to 110 atoms): 40 to 133 s each on one H200.", "a search for paths on the learned potential PET-MAD-S 1.6, 4 runs (109 atoms): 542 to 809 s each on 4 vCPUs (AMD EPYC).", "r²SCAN relaxations and elastic bands in our DFT code, for a hop into a vacancy, 4 runs (109 atoms): 21 to 73 s each on one H100.", "searches for lower electronic states, and single points in r²SCAN, PBEsol and RPBE, in our DFT code, 8 runs (109 to 110 atoms): 37 to 156 s each on one H100.", "r²SCAN relaxations in our DFT code, of a guest on the host's site, 4 runs (110 atoms): 230 to 910 s each on 8 vCPUs (AMD EPYC, Intel Xeon).", "r²SCAN relaxation of an element's crystal in our DFT code, 2 runs (1 atoms): 8 to 11 s each on 8 vCPUs (AMD EPYC).", "PBEsol relaxation of an element's crystal in our DFT code, 2 runs (1 atoms): 7 to 8 s each on 8 vCPUs (AMD EPYC).", "RPBE relaxation of an element's crystal in our DFT code, 2 runs (1 atoms): 6 to 9 s each on 8 vCPUs (AMD EPYC)."]}